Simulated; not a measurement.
{"what": "The passage of one Cu atom through monolayer h-BN with no defect, at 6% biaxial tension.", "series": ["Metals through monolayer h-BN with no defect, at 6% biaxial tension (the metal changes)", "Cu through monolayer h-BN with no defect, under biaxial tension (the strain changes)"], "method": "Plane-wave PAW DFT in our DFT code, with a smooth cutoff about 510 eV, Gaussian smearing of 0.01 eV, a dipole correction and a search for lower electronic states at each minimum and top. Structures, and every value that names no other method, are from r²SCAN+rVV10 on Γ alone, at its own lattice constant. The values of HSE06+rVV10, rev-vdW-DF2, RPBE are single points at those structures, and not their own minima or saddles. HSE06's rVV10 has our DFT code's own fitted damping. RPBE has no dispersion. The periodic cell is neutral, with one guest, and the sheet free-standing, with no substrate, metal film or field. Energies are static, with no zero-point or thermal terms, and with collinear spin and no spin–orbit coupling.", "search": "The learned potential PET-MAD-S 1.6 proposed the structures: it dropped the atom on up to ten spots of each face (or of one, where they're alike) and put it at 16 random places in the sheet, all within 2.3 Å of the cell's middle, and relaxed 3 ways through, of which 1 had its minima relaxed in DFT. The minima and tops given here were then relaxed in r²SCAN+rVV10, with every atom free and the cell fixed, the tops by a climbing elastic band. The atom was also dropped on any of the usual sites that those lacked in r²SCAN+rVV10 itself. The path is the lowest over all those hops, which may be joined through copies by symmetry. Hops that looked far lower than the highest weren't climbed. No path was tried on which the atom stays behind in place of one of the sheet's, so a lower route may exist.", "lab_check": "The barriers are unchecked, as we found no measured one for a metal's passage through a known opening. Against related measurements, mostly on supported sheets or bulk crystals, r²SCAN+rVV10 missed two of our marks. Taking a top under the free atom's energy plus 0.3 eV as passable, it gave 4 of 5 reported outcomes (3 of them inferred with DFT's help), but not the only one that was blocked, Au at bilayer silica. For K on graphene it gave a binding 46% (0.46 eV) stronger, and a height just over 7% lower, than those on graphite, against marks of 25% and 7%. It met our marks on 6 bond lengths in graphene's holes (1.2% off on average; 4 are EXAFS fits of N-doped carbon powders) and on adatoms' sites and magnetism (5 of 6 right, but not Co's site).", "known_errors": "The search can miss a lower path or minimum. A second one, with other random starts and twice the effort, moved 5 of 58 random cases' barriers by over 0.1 eV: one down by 0.4 eV (53%), and four up by 8 to 14%. Another learned potential led DFT to a barrier over 0.1 eV lower in 2 of 27 (by 4 to 5%), and to such a deeper minimum in 1 of 28 (by 7% of its binding). Cells about twice as large moved 10 barriers by 0.05 eV on average (1.5% of their mean, but 45% of the smallest), and their binding energies by up to 7%, though the cases that depend most on the k-mesh weren't among them. In 4 cases VASP, on the same structures, differed by up to 0.02 eV in the barrier (at most 8%) and up to 0.13 eV in the binding energy (29% of that one).", "definitions": "A minimum counts if the guest has pulled none of the sheet's atoms from its place, or else only where no other was found. A landing is the lowest such one that an atom dropped from that side relaxed into, which can lie within the sheet, or at which the proposed paths stopped at over 0.5 Å from the middle on that side, if the way from there has the same top. A barrier is the path's top over that landing, so it leaves out the energy to get away again afterwards. The binding energy is the free atom's and the empty sheet's, less that of the deepest minimum that counts, which needn't lie on the path. A height is over the sheet's middle plane, as that lies about the atom. The solid metal is fcc Cu.", "empty_sheet": {"cell": "B36N36", "unstrained_lattice_constant_A": 2.499, "faces_are_alike": true, "widest_straight_channel_radius_to_the_nuclei_A": 1.53, "buckling_A": 0.0, "cell_moment_muB": {"r²SCAN+rVV10": 0.0, "HSE06+rVV10": 0.0, "rev-vdW-DF2": 0.0, "RPBE": 0.0}, "highest_filled_and_lowest_empty_level_from_the_upper_vacuum_eV": {"r²SCAN+rVV10": [-6.24, -1.36], "HSE06+rVV10": [-6.78, -1.17]}}, "free_atom_moment_muB": {"r²SCAN+rVV10": 1.0, "HSE06+rVV10": 1.0, "rev-vdW-DF2": 1.0, "RPBE": 1.0}, "energies": {"barrier_from_above_eV": {"r²SCAN+rVV10": 3.78, "HSE06+rVV10": 3.98, "rev-vdW-DF2": 4.11, "RPBE": 4.38}, "binding_energy_eV": {"r²SCAN+rVV10": 0.72, "HSE06+rVV10": 0.35, "rev-vdW-DF2": 0.47, "RPBE": 0.01}, "top_over_the_free_atom_eV": {"r²SCAN+rVV10": 3.06, "HSE06+rVV10": 3.63, "rev-vdW-DF2": 3.64, "RPBE": 4.37}, "deepest_minimum_over_the_solid_metal_eV": {"r²SCAN+rVV10": 3.42}, "top_over_the_solid_metal_eV": {"r²SCAN+rVV10": 7.2}}, "agreement": {"barrier_from_above": "The 4 functionals span 0.60 eV (16% of r²SCAN+rVV10's value), and agree on the sign.", "binding_energy": "The 4 functionals span 0.71 eV (99% of r²SCAN+rVV10's value), and agree on the sign.", "top_over_the_free_atom": "The 4 functionals span 1.31 eV (43% of r²SCAN+rVV10's value), and agree on the sign."}, "rates": {"about": "log₁₀ of the passages a second of an atom at the upper landing, by Arrhenius's law with an assumed, and not calculated, attempt frequency of 10¹³ per second. It leaves out getting away on the far side, and the atom's leaving by easier ways.", "at_100_C": {"r²SCAN+rVV10": -38.1, "HSE06+rVV10": -40.8, "rev-vdW-DF2": -42.5, "RPBE": -46.2, "spread_in_decades": 8.1}, "at_400_C": {"r²SCAN+rVV10": -15.3, "HSE06+rVV10": -16.8, "rev-vdW-DF2": -17.8, "RPBE": -19.8, "spread_in_decades": 4.5}}, "landing_from_above": {"height_A": 2.04, "nearest_neighbours_A": {"N": [2.04]}, "guest_hirshfeld_moment_muB": 0.82, "guest_bader_charge_e": 0.02, "largest_move_of_a_sheet_atom_A": 0.03, "cell_moment_muB": {"r²SCAN+rVV10": 1.0, "HSE06+rVV10": 1.0, "rev-vdW-DF2": 1.0, "RPBE": 1.0}, "highest_filled_and_lowest_empty_level_from_the_upper_vacuum_eV": {"r²SCAN+rVV10": [-4.16, -2.58], "HSE06+rVV10": [-4.13, -2.26]}}, "top_of_the_path": {"height_A": 0.92, "nearest_neighbours_A": {"N": [1.85, 1.91], "B": [1.9, 2.04, 2.34]}, "guest_hirshfeld_moment_muB": 0.25, "guest_bader_charge_e": 0.51, "sheet_bonds_opened": ["B–N from 1.53 to 2.60 Å", "B–N from 1.53 to 2.67 Å"], "largest_move_of_a_sheet_atom_A": 1.06, "cell_moment_muB": {"r²SCAN+rVV10": 1.0, "HSE06+rVV10": 1.0, "rev-vdW-DF2": 1.0, "RPBE": 1.0}, "highest_filled_and_lowest_empty_level_from_the_upper_vacuum_eV": {"r²SCAN+rVV10": [-3.85, -2.49], "HSE06+rVV10": [-4.35, -2.25]}, "energy_of_bending_the_sheet_alone_eV": 6.46}, "path": {"about": "From above to below, in r²SCAN+rVV10. Energies count from the landing from above, and the images' include the smearing's entropy.", "steps": [{"minimum_eV": 0.0, "height_A": 2.04, "nearest_neighbours_A": {"N": [2.04]}}, {"hop": "climbed", "top_eV": 3.78, "images_height_A": [2.04, 1.97, 1.43, 0.92, 0.32, -0.6, -1.26, -1.82, -2.04], "images_eV": [0.0, 0.14, 2.5, 3.78, 3.62, 3.57, 2.76, 0.31, 0.0], "images_cell_moment_muB": [1.0, 1.0, 1.0, 1.0, 1.0, 1.0, 1.0, 1.0, 1.0]}, {"minimum_eV": 0.0, "height_A": -2.04, "nearest_neighbours_A": {"N": [2.04]}}]}, "structures": {"about": "Cartesian positions in Å, from r²SCAN+rVV10, of the guest and of 24 of the sheet's atoms about its way.", "cell": [[15.896, 0.0, 0.0], [-7.948, 13.767, 0.0], [0.0, 0.0, 14.0]], "empty": ["B 0.00 1.53 0.00", "N 1.32 0.76 0.00", "B -1.32 3.82 0.00", "N 0.00 3.06 0.00", "B 2.65 -3.06 0.00", "B 1.32 -0.76 0.00", "N 2.65 -1.53 0.00", "B 2.65 1.53 0.00", "N 3.97 0.76 0.00", "B 1.32 3.82 0.00", "N 2.65 3.06 0.00", "B 3.97 -0.76 0.00", "N -3.97 0.76 0.00", "B -2.65 -3.06 0.00", "N -1.32 -3.82 0.00", "B -3.97 -0.76 0.00", "N -2.65 -1.53 0.00", "B -2.65 1.53 0.00", "N -1.32 0.76 0.00", "N -2.65 3.06 0.00", "B 0.00 -3.06 0.00", "N 1.32 -3.82 0.00", "B -1.32 -0.76 0.00", "N 0.00 -1.53 0.00"], "landing_from_above": ["Cu -1.32 0.77 2.04", "B 0.02 1.54 0.01", "N 1.33 0.77 0.00", "B -1.32 3.83 0.00", "N 0.00 3.07 0.00", "B 2.65 -3.06 0.00", "B 1.33 -0.77 0.00", "N 2.65 -1.53 0.00", "B 2.66 1.53 0.00", "N 3.98 0.77 0.00", "B 1.33 3.83 0.00", "N 2.65 3.06 0.00", "B 3.98 -0.76 0.00", "N -3.98 0.77 0.00", "B -2.65 -3.07 0.00", "N -1.32 -3.83 0.00", "B -3.98 -0.77 0.00", "N -2.65 -1.54 0.00", "B -2.67 1.54 0.01", "N -1.32 0.76 0.00", "N -2.65 3.07 0.00", "B 0.00 -3.07 0.00", "N 1.33 -3.83 0.00", "B -1.32 -0.79 0.01", "N 0.00 -1.54 0.00"], "top_of_the_path": ["Cu -0.13 0.33 1.14", "B -0.48 2.10 0.52", "N 1.55 0.50 0.24", "B -1.44 4.04 -0.04", "N -0.09 3.35 0.08", "B 2.72 -3.16 -0.09", "B 1.50 -0.94 0.03", "N 2.77 -1.67 -0.07", "B 2.69 1.41 0.11", "N 4.04 0.70 -0.01", "B 1.32 3.90 0.03", "N 2.61 3.03 0.07", "B 4.05 -0.83 -0.04", "N -4.01 0.82 0.09", "B -2.63 -3.15 -0.02", "N -1.30 -3.93 -0.06", "B -3.93 -0.75 0.09", "N -2.61 -1.63 0.09", "B -2.84 1.77 0.26", "N -1.60 1.40 0.81", "N -2.77 3.26 -0.05", "B 0.07 -3.24 -0.09", "N 1.38 -3.94 -0.09", "B -1.21 -1.20 0.32", "N 0.11 -1.77 -0.05"]}, "run_times": ["relaxation with r²SCAN+rVV10 in our DFT code (2 atoms): 4 s on 8 vCPUs (AMD EPYC).", "starting structures, relaxed by the learned potential PET-MAD-S 1.6 (72 atoms): 60 s on 4 vCPUs (AMD EPYC).", "r²SCAN+rVV10 relaxations in our DFT code, with searches for lower electronic states, 7 runs (72 to 73 atoms): 38 to 193 s each on 16 vCPUs (AMD EPYC, Intel Xeon).", "a search for resting places and paths, by the learned potential PET-MAD-S 1.6 (73 atoms): 348 s on 8 vCPUs (AMD EPYC).", "r²SCAN+rVV10 climbing elastic band in our DFT code, with a search for lower electronic states at its top (73 atoms): 828 s on 16 vCPUs (AMD EPYC).", "single points in our DFT code, with searches for lower electronic states, by r²SCAN+rVV10, rev-vdW-DF2, RPBE, 4 runs (1 to 73 atoms): 37 to 145 s each on 16 vCPUs (AMD EPYC).", "HSE06+rVV10 single point in our DFT code, started from r²SCAN+rVV10's, with searches for lower electronic states, 4 runs (1 to 73 atoms): 18 to 25 s each on one H200.", "single points in our DFT code, with searches for lower electronic states, by r²SCAN+rVV10 (72 atoms): 47 s on 16 vCPUs (AMD EPYC).", "r²SCAN+rVV10 relaxation of the solid metal in our DFT code (1 atoms): 9 s on 8 vCPUs (AMD EPYC)."]}